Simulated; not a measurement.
{"formula": "AuRhS2", "space_group": "R-3m", "property": "effective masses", "method": {"name": "r²SCAN without spin–orbit coupling or phonons, as the bare bands' conductivity masses, averaged over each edge's carriers at 300 K", "program": "The DFT code and BoltzTraP2 26.3.1", "known_error": "We have no test on the edges of a gap that may lie between d levels, whose masses depend strongly on the functional."}, "notes": ["A carrier's mass is the harmonic mean over directions.", "The distance to the next band is the least at one k-point, among the states within 0.1 eV of the edge.", "Spin–orbit coupling on its heavy atoms can change the masses markedly.", "Coordinates of k are in the reciprocal axes of the conventional cell."], "structure": {"cell": {"a": 3.548, "c": 20.897}, "sites": [["Au", "3a", 0, 0, 0], ["Rh", "3b", 0, 0, 0.5], ["S", "6c", 0, 0, 0.1099]], "relaxed_in": "r²SCAN", "starting_structure": "a calculated one from the Open Quantum Materials Database"}, "values": {"electron_mass_mₑ": 0.37, "electron_masses_by_direction_mₑ": {"in the ab plane": 0.45, "along c": 0.27}, "electron_density_of_states_mass_mₑ": 1.3, "effective_density_of_conduction_states_at_300_K_per_cm3": 3.6e+19, "conduction_bottom_at": "near k = (0, 0.32, 0.87)", "distance_to_the_next_conduction_band_eV": 1.94, "hole_mass_mₑ": 0.89, "hole_masses_by_direction_mₑ": {"in the ab plane": 1.6, "along c": 0.46}, "hole_density_of_states_mass_mₑ": 5.0, "effective_density_of_valence_states_at_300_K_per_cm3": 2.8e+20, "valence_top_at": "near k = (0.17, 0, 1.12)", "distance_to_the_next_valence_band_eV": 0.0}, "ground_state": {"method": "r²SCAN", "program": "dft", "energy_above_hull_meV_per_atom": 0, "magnetic_order": "none"}, "notes_on_the_results": {"notes": ["The remaining notes are on the crystal's structure and ground state.", "The crystal's relaxation began in space group P2_1/m with 8 atoms in the primitive cell, and ended within 0.03 Å of the higher symmetry of space group R-3m.", "At its size, the gap in r²SCAN is typically 20 to 40% too narrow, by our tests, and can be under half the real one."]}, "run_times": {"this_property": ["r²SCAN single point with band energies, 7 runs (4 atoms, 196 k-points): from 4 s (bands at 2 k-points) to 12 s (bands at 320 k-points) on 4 vCPUs (AMD EPYC), summing to 57 s.", "BoltzTraP2, band interpolation and Boltzmann transport (4 atoms, 3 bands, 664 irreducible k-points): 36 s on 4 vCPUs (Intel Xeon).", "Together these used 6.2 vCPU-minutes."]}}